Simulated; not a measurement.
{"formula": "InSb4F13", "space_group": "I-4", "property": "band gap under pressure", "method": {"name": "r²SCAN, from cells of slightly less and more volume with the shape and atoms relaxed, at 0 K", "program": "dft", "known_error": "In our tests of r²SCAN on nine mostly stiff crystals without moments, the gap's dE/d ln V was on average 1.0 eV from the measured one and its dE/dP 7 meV per GPa, though a soft crystal's error per GPa can be many times that."}, "notes": ["The slopes leave out spin–orbit coupling, which can change them.", "The remaining notes are on the crystal's structure and ground state.", "The gap of a halide in r²SCAN is typically 25 to 35% too narrow, by our tests."], "caution": "Some of these results are doubtful; see the notes after them.", "structure": {"cell": {"a": 9.563, "c": 6.526}, "sites": [["In", "2a", 0, 0, 0], ["Sb", "8g", 0.0228, 0.2999, 0.4968], ["F", "2c", 0, 0.5, 0.25], ["F", "8g", 0.0715, 0.8494, 0.6578], ["F", "8g", 0.082, 0.3686, 0.9022], ["F", "8g", 0.0996, 0.7658, 0.2787]], "relaxed_in": "r²SCAN", "starting_structure": "a guess, made by putting other elements into another crystal's structure, and relaxing or resizing it with learned potentials"}, "values": {"gap_slope_with_pressure_meV_per_GPa": -192, "gap_slope_with_log_volume_eV": 4.12, "least_direct_gap_slope_with_log_volume_eV": 3.71, "hydrostatic_bulk_modulus_GPa": 21.4}, "ground_state": {"method": "r²SCAN", "program": "dft", "energy_above_hull_meV_per_atom": 44, "band_gap_eV": 4.26, "band_gap_with_spin_orbit_eV": 4.22, "magnetic_order": "none"}, "notes_on_the_results": {"notes": ["With 2% less and more volume (steps of 0.02 in ln V), and the shape and atoms relaxed, the pressure changes by +0.46 and −0.40 GPa, which is a bulk modulus of 21.4 GPa. Each 1% of volume changes a by 0.43% and c by 0.13%.", "The r²SCAN gap changes by −81 meV when squeezed and by +84 meV when stretched, so dE/d ln V is 4.12 eV and dE/dP is −192.3 meV per GPa.", "The least direct gap changes by −73 meV when squeezed and by +75 meV when stretched, so its dE/d ln V is 3.71 eV and its dE/dP is −173.1 meV per GPa.", "Its elastic constants give a hydrostatic bulk modulus of 19.9 GPa instead, so the modulus and any slopes are rough."]}, "run_times": {"this_property": ["r²SCAN relaxation in a fixed cell, 5 runs (18 atoms, 160 k-points): from 12 s (1 step) to 30 s (6 steps) on 16 vCPUs (AMD EPYC), summing to 1.7 min.", "r²SCAN single point with band energies, 3 runs (18 atoms, 32 k-points, bands at 38 k-points): 8 to 10 s each on 16 vCPUs (AMD EPYC), summing to 28 s.", "Together these used 35 vCPU-minutes."]}}